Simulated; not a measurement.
{"formula": "Na3MnF6", "space_group": "P2_1/c", "property": "refractive index and optical absorption", "method": {"name": "r²SCAN+U by independent particles, moved to HSE06's gap, without excitons, local fields, phonons or spin–orbit coupling", "program": "dft", "known_error": "We have no test on magnets, and in our tests on 54 other crystals with direct gaps over 1.2 eV, it missed the refractive index measured below the gap by 3% on average."}, "notes": ["The onsets share the error of HSE06's gap. In our tests on 44 magnetic insulators of 3d metals, HSE06 missed the measured gap, mostly an edge of absorption, by 0.7 eV on average, and was usually too wide.", "Coordinates of k are in the reciprocal axes of the conventional cell.", "The remaining notes are on the crystal's structure and ground state.", "In our tests on five chlorides and bromides, the gap in r²SCAN with a U was up to 1.5 eV too narrow. We have tested no fluoride, whose gap may be several eV too narrow.", "r²SCAN+U can choose the wrong magnetic order, or give one to a crystal that really has none."], "caution": "Some of these results are doubtful; see the notes after them.", "values": {"refractive_index_at_long_wavelengths": 1.42, "electronic_permittivity": 2.02, "refractive_index_at_589_nm": 1.43, "refractive_index_at_589_nm_by_polarisation": {"at 57° from c": 1.39, "along b": 1.45, "at 24° from a": 1.46}, "birefringence_at_long_wavelengths": 0.064, "birefringence_at_589_nm": 0.069, "abbe_number": 60, "onset_of_direct_absorption_at_1_per_μm_eV": 5.47, "onset_above_band_gap_eV": 1.87, "onset_of_direct_absorption_at_10_per_μm_eV": 7.03, "direct_absorption_at_589_nm_per_μm": 0, "efficiency_of_an_ideal_solar_cell_0.5_μm_thick_by_direct_absorption_percent": 0.2}, "structure": {"cell": {"a": 5.409, "b": 5.65, "c": 9.596, "beta": 122.46}, "sites": [["Na", "2a", 0, 0, 0], ["Na", "4e", 0.2669, 0.0608, 0.7528], ["Mn", "2d", 0.5, 0, 0.5], ["F", "4e", 0.1391, 0.0599, 0.2628], ["F", "4e", 0.2816, 0.6754, 0.0609], ["F", "4e", 0.4034, 0.2217, 0.0694]], "relaxed_in": "r²SCAN+U (U = 1.7 eV on Mn)", "starting_structure": "a measured one from the Crystallography Open Database"}, "ground_state": {"method": "r²SCAN+U", "program": "dft", "energy_above_hull_meV_per_atom": 0, "magnetic_order": "ferromagnetic", "kind_of_order_is_decided_in_this_method": false}, "notes_on_the_results": {"notes": ["Every transition is moved up by 1.86 eV, which makes the least direct gap 3.63 eV, as in HSE06. The band gap in HSE06 is 3.60 eV, and without phonons nothing is absorbed between the two.", "The transition across r²SCAN+U's least direct gap, at the zone-boundary point k = (0.5, 0.5, 0), is forbidden or nearly so: its Kane energy 2|p|²/m is under 0.01 eV. No transition at that point up to 3.0 eV higher has a mean Kane energy of 1 eV.", "Direct absorption that is under 1 per μm, but can still matter in a thick piece, begins at the least direct gap of 3.63 eV.", "Some polarisation reaches 1 per μm at 3.64 eV, and each has done so by 5.52 eV. But they don't all reach it at once until 6.39 eV.", "Up to 11 eV, the mean ε₂, smoothed, has peaks of 0.25 at 6.4 eV, 0.85 at 7.3 eV, 2.8 at 8.3 eV and 1.7 at 9.8 eV.", "The shift exceeds the gap that it corrects, so the strength of the absorption near the edge is uncertain. Where that absorption is strong, the index is uncertain too, even at long wavelengths. In a magnet one shift for all transitions is crude, and those within an ion's own shell, which colour many such crystals, are missing.", "The remaining notes are on the crystal's structure and ground state.", "The magnetic order is undecided, since the lowest states are too close to rank with confidence."]}, "run_times": {"this_property": ["HSE06 single point with band energies (20 atoms, 36 k-points, bands at 7 k-points, spin-polarised): 72 s on 16 vCPUs (AMD EPYC).", "r²SCAN+U single point with independent-particle optics, 2 runs (20 atoms, 168 k-points, spin-polarised): 47 s (1 k-point for the optics, 38 empty bands) and 15 min (66 empty bands) on 16 vCPUs (AMD EPYC).", "Together these used 4.4 vCPU-hours."]}}